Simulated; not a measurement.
{"title": "Selective deposition: a molecule's loss from a full layer of EtSH [ethanethiol] on amorphous HfO₂ with 6.7 OH per nm², by H₂O [water]", "notation": "A star marks what is bound to the surface. Where an atom or a bond is called the face's, it may be the layer's.", "scope": "Only a few sorts of loss were searched, and “the by-product” is whatever leaves the layer. No other isomer of what leaves was searched.", "series": [{"series": "Selective deposition: a molecule's loss from a layer of EtSH [ethanethiol] on each surface, by H₂O [water]", "what_changes": "the surface"}, {"series": "Selective deposition: a molecule's loss from a layer of each inhibitor on amorphous HfO₂ with 6.7 OH per nm², by H₂O [water]", "what_changes": "the inhibitor"}, {"series": "Selective deposition: a molecule's loss from a layer of EtSH [ethanethiol] on amorphous HfO₂ with 6.7 OH per nm², by each co-reactant", "what_changes": "the co-reactant"}], "method": {"slab": "The slab was cut from a glass that the learned potential PET-MAD-S 1.6 quenched from the melt, and that r²SCAN+rVV10 relaxed to zero stress. Its lower part is held, and carries three split water molecules. That potential placed the water, and annealed the slab, and r²SCAN+rVV10 then chose among several forms. It carries a layer of C₂H₅S from EtSH, held by S–Hf bonds, in place of some of the face's OH (EtSH + OH* → C₂H₅S* + H₂O), with 4 in the cell, or 3.3 per nm². Learned potentials proposed that packing, and it's full by our own criterion. For each sort of loss up to three molecules were tried, from the half that the potential finds better held (or the nearest pairs, for a disulfide), and the easiest is given. A weaker one may go sooner, and the last ones later. For this record DFT relaxed all but the 49 held atoms of the slab's 129 (Hf₂₈C₈H₃₀S₄O₅₉), in a periodic cell of 11.05 by 10.82 Å at 92° (1.19 nm²) that is 30 Å high.", "dft": "Plane-wave PAW DFT, with a cutoff of 540 eV (around which the plane waves fade out), the Γ point alone, Gaussian smearing of 0.01 eV and a dipole correction. Each gas is one molecule in a box, at the same cutoff. Structures were converged on r²SCAN+rVV10's own forces, to 0.03 eV/Å unless a doubt says otherwise, by our optimiser, in which a learned potential only chooses the next point. Each energy is then a single point with a search for lower electronic states, magnetic ones included. The values in HSE06-D3(BJ), optB88-vdW, rev-vdW-DF2 and ωB97M-V are such single points on r²SCAN+rVV10's structures, and not those methods' own minima or saddles.", "search_for_poses": "The bound state is the lowest unreacted one that the searches for reactions met, so only places near the reacting sites were tried.", "search_for_reactions": "The sorts of reaction were chosen by rule, from the molecule's groups and the face's sites. Each was searched with the potential PET-MAD (PET-MAD-S 1.6, learned from r²SCAN without spin), with D3(BJ) added, from many docked starts at a few sites of each kind, by climbing from half-made bonds and by driving them. DFT followed the likeliest paths of the likeliest sorts, going by their tops and by how firmly their products are held. A product is its own path's, and a lower one may lie at another site. A saddle has a negative curvature in DFT, and was followed down on both sides. No barrier was searched for between the gas, the bound state and a path's own start. A lower path, or another reaction altogether, may exist.", "warnings": "The optimiser's points go through the program's interface for dynamics, which can warn of a trajectory's energy whenever the search jumps to an unrelated structure. A real change of electronic state at a given structure shows against its single point, and is then listed as a doubt.", "states": "All of these are r²SCAN+rVV10's, unless a key names another method. An atom's number is its place in the cell, and a bonded neighbour is any atom within about 1.3 times the sum of the covalent radii, which at a saddle can be a mere contact. Energies count from the surface before the step, with any arriving gas far away. An imaginary wavenumber is from DFT's curvature along a direction that the optimiser's model gave, so its size is a lower limit. A slab's gap and edges are those of the whole thin slab at its k-points, surface states and underside included, so they aren't the material's own. Where a molecule has no bound empty level, its LUMO is a state of its box. The dipole is the whole cell's, and is positive where its positive end is on top. Lists of vibrations hold the other atoms still, and so can give a smaller imaginary one. Positions are those of the molecule and the atoms that hold it, with the vacuum along +z."}, "known_errors": ["This method's transition states missed our check against measurements: r²SCAN+rVV10 put 18 of 19, mostly of small molecules on silicon and metals, lower against the gas than experiments do, and was off by 0.38 eV on average (76% of their mean size, or 3.7 decades in a rate at 250 °C), and rev-vdW-DF2 by 0.30 eV (59%). A second check judged r²SCAN+rVV10's mean errors by pass marks that we fixed beforehand. Its measurements are mostly of small molecules, and its desorptions mostly of weakly bound ones, near 200 K. The 55 free-energy barriers to desorption from metals were 22% off, mostly too high, which passes, but is no better than guessing one value for all (rev-vdW-DF2 was 30% off, mostly too low, and misses). Without Au and Ag r²SCAN+rVV10's error is 32%, which would miss. The 31 on bare oxides and graphite were 18% off, which passes (rev-vdW-DF2 was 29% off, and misses). The 20 prefactors of desorption were 1.5 decades off, mostly too high, which only just passes, but is no better than guessing one value for all. The 16 free-energy barriers to a first reaction on metals were 26% off, mostly too low, which misses (rev-vdW-DF2 was 26% off, mostly too low, and misses). The 14 free-energy barriers to a layer's decomposition on metals were 51% off, mostly too high, which misses, and is no better than guessing one value for all (rev-vdW-DF2 was 50% off, and misses). The worst was four times too high, in a perfect layer that left its fragments no free site, and 3 more layers gave no value. The 10 chances that a precursor reacts at a collision were 4.2 decades off, too high in 8, which misses, and is no better than guessing one value for all (rev-vdW-DF2 was 4.0 decades off, too high in 8, and misses). About half of those references are our estimates from the dose that saturates a face, whereas the calculation is for its best site. The 12 chances that H₂ or CH₄ reacts at a collision with a metal were 1.6 decades off, too high in 12, which passes (rev-vdW-DF2 was 1.0 decades off, too high in 10, and passes). The 43 full layers' densities were 27% off, which misses. On metals the outcome was right for 42 of 43 molecules that react on heating, and 18 of 27 that leave whole, which misses. Another 5 of its slowest cases hadn't ended. No rate was checked for a precursor of Mo, Ru or Hf, on a native oxide, or for any precursor on a layer.", "Outside the rates, energies are electronic ones, extrapolated to no smearing, with no zero-point, thermal or entropy terms and no spin–orbit coupling. They hold for this slab and coverage, and the slab's size wasn't varied for this case.", "The layer is one small, perfect patch, and its neighbours' rearranging adds noise to every energy. A molecule beside a gap, a step or an earlier loss may go much sooner. One that has made further bonds to the face or to its neighbours, which this layer leaves out, may go much later.", "These are calculated steps on ideal slabs, and no forecast of whether or where a film grows, even where the methods agree. A rule that we built on such steps called 22 of 50 published cases of selective deposition rightly (44%), where always saying “no selectivity” gets 25."], "doubts": ["This is one patch of 1.2 nm² of one glass, whose sites differ from each other and from other patches'."], "binding": {"reference": "The binding counts from another form of the surface, 0.07 eV below the prepared one in r²SCAN+rVV10, which was met in this search, so that the surface's own rearrangement isn't taken for binding. “The surface alone” below is that form, whose levels and dipole can differ from the prepared one's.", "value": {"quantity": "adsorption energy, which is negative where it binds. With its sign turned it's the barrier to desorption, if none lies in the way of adsorption", "eV": {"r²SCAN+rVV10": -0.73, "HSE06-D3(BJ)": -0.61, "optB88-vdW": -0.63, "rev-vdW-DF2": -0.57, "ωB97M-V": -0.73}, "agreement": "The slab's 5 methods with dispersion agree on the sign, and span 0.16 eV, or 22% of r²SCAN+rVV10's value."}, "held_by": "1 bond between its O and the face's Hf and 2 hydrogen bonds between its H and the face's O", "shortest_distances_Å": {"its O to the face's Hf": 2.45, "its H to the face's O": 2.25}, "states": {"the surface alone": {"bonded_neighbours_Å": {"Hf78": "O51 2.03, O94 2.11, O65 2.13, O53 2.16, O77 2.16, O75 2.19, O80 2.35"}, "bader_charges_e": {"Hf78": 2.71}, "gap_eV": {"r²SCAN+rVV10": 3.92, "HSE06-D3(BJ)": 4.81}, "band_edges_from_the_vacuum_eV": {"r²SCAN+rVV10": {"highest_filled": -5.7, "lowest_empty": -1.78}, "HSE06-D3(BJ)": {"highest_filled": -6.19, "lowest_empty": -1.39}}, "dipole_e_Å": 0.25}, "the free molecule": {"bonded_neighbours_Å": {"O130": "H131 0.96, H132 0.96", "H131": "O130 0.96"}, "bader_charges_e": {"O130": -1.13, "H131": 0.57}, "homo_lumo_gap_eV": {"r²SCAN+rVV10": 7.22, "HSE06-D3(BJ)": 7.97}}, "the bound molecule": {"bonded_neighbours_Å": {"Hf78": "8 O at 2.05 to 2.45", "O130": "H132 0.97, H131 0.97, Hf78 2.45", "H131": "O130 0.97"}, "bader_charges_e": {"Hf78": 2.73, "O130": -1.2, "H131": 0.61, "sum over the atoms from the gas": 0.02}, "gap_eV": {"r²SCAN+rVV10": 4.05, "HSE06-D3(BJ)": 4.92}, "dipole_e_Å": 0.4}}, "vibrations": {"method": "r²SCAN+rVV10, harmonic, with imaginary wavenumbers written as negative", "moving_atoms": "H2O", "zero_point_energy_less_the_reactants_eV": 0.1, "wavenumbers_per_cm": [3781, 3685, 1601, 575, 516, 287, 228, 184, 141]}, "positions_Å": "Hf78 12.94 3.29 15.20; O130 11.33 2.70 16.94; H131 11.86 2.09 17.46; H132 11.27 3.52 17.45"}, "reactions": [{"sort": "the group's replacement by the co-reactant", "equation": "C₂H₅S* + H₂O → EtSH + OH*", "reacting_bonds": {"where_the_path's_search_began": "at a Hf atom bonded to five O and two S, for the first molecule that was tried", "bonds_to_form": ["H131–S124", "O130–Hf74"], "bonds_to_break": ["O130–H131"], "bonds_free_to_break_or_stay": ["S124–Hf73", "S124–Hf74"]}, "outcome": "One saddle was found on the path.", "doubts": ["Some of these results are doubtful; see the notes after them."], "reference": "Its energies count from another form of the surface, 0.07 eV below the prepared one in r²SCAN+rVV10.", "values": [{"quantity": "barrier, from the bound molecule to the highest saddle", "eV": {"r²SCAN+rVV10": 0.69, "HSE06-D3(BJ)": 0.69, "optB88-vdW": 0.66, "rev-vdW-DF2": 0.64, "ωB97M-V": 0.81}, "agreement": "The slab's 5 methods with dispersion span 0.17 eV, or 25% of r²SCAN+rVV10's value."}, {"quantity": "energy of the highest saddle, from the reactants apart", "eV": {"r²SCAN+rVV10": -0.04, "HSE06-D3(BJ)": 0.08, "optB88-vdW": 0.03, "rev-vdW-DF2": 0.07, "ωB97M-V": 0.08}, "agreement": "The slab's 5 methods with dispersion disagree on the sign, and span 0.12 eV, about a value near zero."}, {"quantity": "reaction energy with all the products on the surface, from the reactants apart", "eV": {"r²SCAN+rVV10": -0.65, "HSE06-D3(BJ)": -0.47, "optB88-vdW": -0.66, "rev-vdW-DF2": -0.55, "ωB97M-V": -0.69}, "agreement": "The slab's 5 methods with dispersion agree on the sign, and span 0.22 eV, or 34% of r²SCAN+rVV10's value."}, {"quantity": "reaction energy with the by-product in the gas, from the reactants apart", "eV": {"r²SCAN+rVV10": 0.05, "HSE06-D3(BJ)": 0.33, "optB88-vdW": 0.1, "rev-vdW-DF2": 0.03, "ωB97M-V": 0.06}, "agreement": "The slab's 5 methods with dispersion agree on the sign, and span 0.30 eV, about a value near zero."}, {"quantity": "desorption energy of the by-product, which includes the surface's relaxation afterwards, with no barrier searched for", "eV": {"r²SCAN+rVV10": 0.7, "HSE06-D3(BJ)": 0.81, "optB88-vdW": 0.76, "rev-vdW-DF2": 0.58, "ωB97M-V": 0.75}, "agreement": "The slab's 5 methods with dispersion agree on the sign, and span 0.23 eV, or 33% of r²SCAN+rVV10's value."}], "notes": ["The search met a form of the surface 0.07 eV below the one that it began from, and energies count from the lower. A state that doesn't share that form may be too high by about as much.", "Where two minima follow each other on the path, the saddle between them wasn't located. They can differ in conformation or in bonding."], "states": [{"state": "the path's start", "is": "a minimum", "energy_eV": -0.46, "lengths_Å": {"H131–S124": 2.3, "O130–Hf74": 2.43, "O130–H131": 0.97, "S124–Hf73": 2.5, "S124–Hf74": 3.05}}, {"state": "intermediate 1", "is": "a minimum", "energy_eV": -0.5, "lengths_Å": {"H131–S124": 2.28, "O130–Hf74": 2.3, "O130–H131": 0.97, "S124–Hf73": 2.51, "S124–Hf74": 3.72}}, {"state": "the saddle", "is": "a saddle", "energy_eV": -0.04, "lengths_Å": {"H131–S124": 1.79, "O130–Hf74": 2.24, "O130–H131": 1.06, "S124–Hf73": 2.69, "S124–Hf74": 4.57}, "angles_deg": {"O130–H131–S124": 153, "Hf73–S124–H131": 70, "Hf74–S124–H131": 23, "H131–O130–Hf74": 127, "S124–Hf74–O130": 28}, "imaginary_wavenumber_per_cm": 81, "bonded_neighbours_Å": {"Hf73": "O63 1.97, O59 2.02, O76 2.07, O66 2.14, O67 2.57, S124 2.69", "Hf74": "O51 1.98, O58 2.06, O66 2.10, O94 2.19, O72 2.20, O130 2.24, S100 2.80", "S124": "C123 1.85, Hf73 2.69", "O130": "H132 0.97, H131 1.06, Hf74 2.24", "H131": "O130 1.06"}, "bader_charges_e": {"Hf73": 2.63, "Hf74": 2.7, "S124": -0.61, "O130": -1.29, "H131": 0.55}, "gap_eV": {"r²SCAN+rVV10": 3.95, "HSE06-D3(BJ)": 4.83}, "dipole_e_Å": 0.24}, {"state": "intermediate 2", "is": "a minimum", "energy_eV": -0.7, "lengths_Å": {"H131–S124": 1.34, "O130–Hf74": 2.27, "O130–H131": 2.75, "S124–Hf73": 2.94, "S124–Hf74": 4.81}, "other_bonds_since_the_reactants": "Hf73–O130 formed"}, {"state": "the path's end", "is": "a minimum", "energy_eV": -0.65, "lengths_Å": {"H131–S124": 1.34, "O130–Hf74": 2.27, "O130–H131": 2.79, "S124–Hf73": 2.94, "S124–Hf74": 4.84}, "bonded_neighbours_Å": {"Hf73": "O59 1.98, O63 2.03, O76 2.12, O130 2.13, O66 2.17, O67 2.53, S124 2.94", "Hf74": "O51 2.01, O66 2.06, O58 2.06, O94 2.22, O72 2.22, O130 2.27, S100 2.74", "S124": "H131 1.34, C123 1.85, Hf73 2.94", "O130": "H132 0.96, Hf73 2.13, Hf74 2.27", "H131": "S124 1.34"}, "bader_charges_e": {"Hf73": 2.68, "Hf74": 2.69, "S124": -0.05, "O130": -1.31, "H131": -0.02}, "gap_eV": {"r²SCAN+rVV10": 3.96, "HSE06-D3(BJ)": 4.81}, "dipole_e_Å": 0.46, "other_bonds_since_the_reactants": "Hf73–O130 formed"}, {"state": "the surface after the step", "is": "a minimum", "lengths_Å": {"O130–Hf74": 2.4}, "bonded_neighbours_Å": {"Hf73": "O59 1.95, O63 2.03, O130 2.09, O76 2.10, O66 2.19, O67 2.43", "Hf74": "O51 2.00, O66 2.04, O58 2.07, O72 2.20, O94 2.23, O130 2.40, S100 2.73", "O130": "H132 0.96, Hf73 2.09, Hf74 2.40"}, "bader_charges_e": {"Hf73": 2.68, "Hf74": 2.69, "O130": -1.31}, "gap_eV": {"r²SCAN+rVV10": 3.91, "HSE06-D3(BJ)": 4.77}, "band_edges_from_the_vacuum_eV": {"r²SCAN+rVV10": {"highest_filled": -5.71, "lowest_empty": -1.79}, "HSE06-D3(BJ)": {"highest_filled": -6.2, "lowest_empty": -1.43}}, "dipole_e_Å": 0.25, "other_bonds_since_the_reactants": "Hf73–O130 formed"}, {"state": "the leaving gas", "is": "a molecule of C₂H₆S", "lengths_Å": {"H131–S124": 1.34}, "bonded_neighbours_Å": {"S124": "H131 1.34, C123 1.82", "H131": "S124 1.34"}, "bader_charges_e": {"S124": 0.0, "H131": -0.06}, "homo_lumo_gap_eV": {"r²SCAN+rVV10": 5.41, "HSE06-D3(BJ)": 5.79}}], "vibrations_at_its_top": {"method": "r²SCAN+rVV10, harmonic, with imaginary wavenumbers written as negative", "moving_atoms": "C2H7OS", "zero_point_energy_less_the_reactants_eV": 0.04, "wavenumbers_per_cm": [3620, 3103, 3089, 3050, 3013, 2974, 1999, 1498, 1483, 1468, 1463, 1389, 1298, 1274, 1077, 1041, 994, 984, 767, 705, 636, 602, 463, 338, 302, 285, 211, 153, 131, 122, 75, 65, -64]}, "positions_Å": {"the saddle": "O51 3.77 2.81 14.52; O58 4.40 0.19 14.65; O59 6.95 -0.37 13.64; O63 8.83 1.79 14.25; O66 6.48 1.96 15.14; O67 8.20 -2.17 14.93; O72 5.30 3.62 16.88; Hf73 7.91 0.36 15.25; Hf74 4.57 1.75 15.99; O76 9.86 -0.32 15.22; O94 2.82 2.67 16.92; S100 3.30 -0.42 17.22; C122 9.74 -1.68 18.48; C123 8.44 -0.95 18.22; S124 8.67 0.84 17.78; H125 9.53 -2.73 18.70; H126 10.41 -1.63 17.62; H127 10.26 -1.24 19.33; H128 7.89 -1.46 17.42; H129 7.80 -0.98 19.10; O130 5.96 0.53 17.26; H131 6.88 0.84 17.68; H132 5.48 -0.10 17.82", "the surface after the step": "O51 3.81 2.76 14.54; O58 4.41 0.16 14.62; O59 6.97 -0.36 13.54; O63 8.83 1.79 14.31; O66 6.46 1.97 14.99; O67 8.18 -2.13 14.92; O72 5.39 3.58 16.87; Hf73 7.81 0.26 15.18; Hf74 4.69 1.69 15.98; O76 9.84 -0.29 15.37; O94 2.91 2.63 16.92; S100 3.50 -0.44 17.22; O130 6.49 0.33 16.80; H132 6.26 -0.39 17.39"}, "notes_on_the_results": {"doubts": ["At the saddle none of the step's own bonds is clearly forming or breaking: each is either well beyond a bond's length or little changed by the unstable mode, in which O130 moves most. So it's either a very loose saddle or that of another motion on the way, such as a group's turning. Values that rest on it are this path's, and a better path may lie lower."]}}], "rates": {"about": "Rates are by transition-state theory, from each named method's energies on r²SCAN+rVV10's structures, with a value for each temperature. The spread is the range of the methods' logarithms. rev-vdW-DF2 and optB88-vdW are close kin, so their agreement shows little. Gases are ideal, with their translation, rigid rotation, symmetry number and spin. Calculated vibrations are r²SCAN+rVV10's harmonic ones, of the whole molecule and of the surface's light atoms that it engages. A small imaginary one counts as real, and any under 50 cm⁻¹ is raised to that. Every site is taken to cover 0.2 nm², to match the calculated one, to ignore its neighbours and to trap each molecule that strikes it while it's empty. Desorption follows from that by detailed balance. “At once” marks a constant over kT/h, about 10¹³ s⁻¹, where this theory fails and no spread is given. A reaction's rate is how fast an unreacted site is converted for good, if that were its only reaction. A layer's group that leaves as a molecule counts as lost only once it's in the gas. The rate includes the wait for a molecule, so it can't exceed the collisions, and methods that all reach that limit may still differ on the barrier. Tunnelling, other conformers and a weakly bound molecule's free gliding are left out, so the spread isn't the whole error. These are single steps on an ideal face, and not rates of growth.", "celsius": [150, 250, 350, 450], "gas_pressure_Pa": 10, "log10_collisions_with_a_site_per_second": [4.8, 4.7, 4.7, 4.7], "the_whole_molecule": {"vibrations": "calculated", "entropy_of_adsorption_J_per_mol_K_at_250_C_and_1_bar": -143, "desorption": {"log10_prefactor_per_second_at_250_C": 16.0, "arrhenius_activation_energy_eV_at_250_C": {"r²SCAN+rVV10": 0.62, "rev-vdW-DF2": 0.45, "optB88-vdW": 0.52, "HSE06-D3(BJ)": 0.49, "ωB97M-V": 0.61}, "log10_rate_constant_per_second": {"r²SCAN+rVV10": [8.6, 10.0, 11.0, 11.6], "rev-vdW-DF2": [10.6, 11.6, 12.3, 12.8], "optB88-vdW": [9.8, 11.0, 11.8, 12.3], "HSE06-D3(BJ)": [10.1, 11.2, 12.0, 12.5], "ωB97M-V": [8.7, 10.1, 11.0, 11.7], "spread": [2.0, 1.6, 1.3, 1.2]}}, "log10_share_of_sites_taken_if_it_did_not_react": {"r²SCAN+rVV10": [-3.8, -5.3, -6.3, -7.0], "rev-vdW-DF2": [-5.8, -6.9, -7.6, -8.1], "optB88-vdW": [-5.0, -6.3, -7.1, -7.7], "HSE06-D3(BJ)": [-5.3, -6.5, -7.3, -7.8], "ωB97M-V": [-3.9, -5.4, -6.3, -7.0], "spread": [2.0, 1.6, 1.3, 1.1]}}, "reactions": [{"equation": "C₂H₅S* + H₂O → EtSH + OH*", "vibrations": "calculated", "over_its_transition_state_from_the_bound_molecule": {"log10_prefactor_per_second_at_250_C": 11.5, "arrhenius_activation_energy_eV_at_250_C": {"r²SCAN+rVV10": 0.6, "rev-vdW-DF2": 0.55, "optB88-vdW": 0.57, "HSE06-D3(BJ)": 0.6, "ωB97M-V": 0.72}, "log10_rate_constant_per_second": {"r²SCAN+rVV10": [4.3, 5.6, 6.6, 7.2], "rev-vdW-DF2": [4.9, 6.2, 7.0, 7.6], "optB88-vdW": [4.7, 6.0, 6.8, 7.5], "HSE06-D3(BJ)": [4.3, 5.7, 6.6, 7.3], "ωB97M-V": [2.9, 4.5, 5.6, 6.4], "spread": [2.0, 1.7, 1.4, 1.2]}}, "log10_reverse_rate_constant_per_second": {"r²SCAN+rVV10": [4.8, 6.2, 7.1, 7.7], "rev-vdW-DF2": [4.7, 6.1, 7.0, 7.7], "optB88-vdW": [3.9, 5.4, 6.5, 7.2], "HSE06-D3(BJ)": [5.5, 6.7, 7.5, 8.1], "ωB97M-V": [2.9, 4.7, 5.8, 6.7], "spread": [2.6, 2.0, 1.7, 1.4]}, "desorption_of_its_by_product": {"log10_prefactor_per_second_at_250_C": 17.1, "arrhenius_activation_energy_eV_at_250_C": {"r²SCAN+rVV10": 0.58, "rev-vdW-DF2": 0.46, "optB88-vdW": 0.64, "HSE06-D3(BJ)": 0.69, "ωB97M-V": 0.63}, "log10_rate_constant_per_second": {"r²SCAN+rVV10": [10.1, 11.5, 12.4, 13.0], "rev-vdW-DF2": [11.6, 12.7, "at once", "at once"], "optB88-vdW": [9.5, 11.0, 11.9, 12.6], "HSE06-D3(BJ)": [8.9, 10.5, 11.5, 12.3], "ωB97M-V": [9.6, 11.1, 12.0, 12.7], "spread": [2.7, 2.2, null, null]}}, "log10_chance_that_a_colliding_molecule_reacts_before_it_leaves": {"r²SCAN+rVV10": [-4.3, -4.4, -4.4, -4.4], "rev-vdW-DF2": [-5.7, -5.5, -5.3, -5.2], "optB88-vdW": [-5.1, -5.0, -4.9, -4.9], "HSE06-D3(BJ)": [-5.8, -5.6, -5.4, -5.2], "ωB97M-V": [-5.8, -5.6, -5.4, -5.2], "spread": [1.5, 1.2, 1.0, 0.8]}, "log10_rate_per_site_per_second": {"r²SCAN+rVV10": [0.4, 0.3, 0.3, 0.3], "rev-vdW-DF2": [-0.9, -0.7, -0.6, -0.5], "optB88-vdW": [-0.4, -0.3, -0.2, -0.2], "HSE06-D3(BJ)": [-1.0, -0.8, -0.7, -0.6], "ωB97M-V": [-1.0, -0.8, -0.7, -0.6], "spread": [1.4, 1.1, 1.0, 0.9]}}]}, "run_times": ["r²SCAN+rVV10 relaxation, with the learned potential PET-MAD choosing the steps, 6 runs (123 to 132 atoms): 61 to 221 s each on 16 vCPUs (AMD EPYC, Intel Xeon).", "r²SCAN+rVV10 single point, with a search for lower electronic states, 11 runs (123 to 132 atoms): 119 to 796 s each on 16 vCPUs (AMD EPYC, Intel Xeon).", "r²SCAN+rVV10 relaxation of a molecule in the DFT code, with the learned potential PET-MAD choosing the steps, 2 runs (3 to 9 atoms): 14 to 28 s each on 8 vCPUs (AMD EPYC).", "r²SCAN+rVV10 single point of a molecule in the DFT code, with a search for lower electronic states, 2 runs (3 to 9 atoms): 15 to 28 s each on 8 vCPUs (AMD EPYC).", "search for the step's paths with the learned potential PET-MAD and D3(BJ) (132 atoms): 5,355 s on 32 vCPUs (Intel Xeon).", "r²SCAN+rVV10 search for saddles and their ends in the DFT code, with the learned potential PET-MAD choosing the steps (132 atoms): 4,269 s on 16 vCPUs (AMD EPYC).", "anneals by molecular dynamics, and relaxations with a learned potential, and not DFT (123 atoms): 45 s on one shared H100.", "rev-vdW-DF2 single point of a molecule in the DFT code, with a search for lower electronic states, 2 runs (3 to 9 atoms): 9 to 20 s each on 8 vCPUs (AMD EPYC).", "optB88-vdW single point of a molecule in the DFT code, with a search for lower electronic states, 2 runs (3 to 9 atoms): 16 to 20 s each on 8 vCPUs (AMD EPYC).", "HSE06-D3(BJ) single point of a molecule in the DFT code, with a search for lower electronic states, 2 runs (3 to 9 atoms): 10 to 26 s each on 8 vCPUs (AMD EPYC).", "ωB97M-V single point of a molecule in the DFT code, with a search for lower electronic states, 2 runs (3 to 9 atoms): 44 to 70 s each on 8 vCPUs (AMD EPYC).", "rev-vdW-DF2 single point, with a search for lower electronic states (129 atoms): 162 s on 16 vCPUs (Intel Xeon).", "optB88-vdW single point, with a search for lower electronic states (129 atoms): 142 s on 16 vCPUs (Intel Xeon).", "HSE06-D3(BJ) single point, with a search for lower electronic states (129 atoms): 1,236 s on 16 vCPUs (Intel Xeon).", "ωB97M-V single point, with a search for lower electronic states (129 atoms): 4,452 s on 16 vCPUs (Intel Xeon).", "rev-vdW-DF2 single points on 4 structures in the DFT code, with a search for lower electronic states (132 atoms): 481 s on 16 vCPUs (Intel Xeon).", "optB88-vdW single points on 4 structures in the DFT code, with a search for lower electronic states (132 atoms): 797 s on 16 vCPUs (Intel Xeon).", "HSE06-D3(BJ) single points on 4 structures in the DFT code, with a search for lower electronic states (132 atoms): 3,691 s on 16 vCPUs (Intel Xeon).", "ωB97M-V single points on 4 structures in the DFT code, with a search for lower electronic states (132 atoms): 11,372 s on 16 vCPUs (Intel Xeon).", "r²SCAN+rVV10 force constants by finite differences in the DFT code, 5 runs (123 to 132 atoms): 300 to 1,887 s each on 16 vCPUs (AMD EPYC, Intel Xeon).", "r²SCAN+rVV10 force constants by finite differences in the DFT code, 2 runs (3 to 9 atoms): 57 to 211 s each on 8 vCPUs (AMD EPYC)."]}